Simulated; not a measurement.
{"material": "amorphous SiO₂/largely crystalline HfO₂ with an oxide layer of 75% Sr and 25% Ge", "family": "dipole layers between amorphous silica and largely crystalline hafnia", "design": {"dopant": "Ge", "codopant": "Sr", "share": 75}, "added_cations_1e14_per_cm2": {"Ge": 1.81, "Sr": 5.44}, "method": "Learned potentials made this structure. NEP89 quenched the two films, and PET-MAD relaxed them, and then, with every mass set to 25 u, melted the middle of the stack at 5000 K, held it at 3200 K for 4.5 ps, cooled it to 1400 K in 9 ps and then to 100 K, and relaxed it. r²SCAN in our DFT code at 500 eV (PAW, Γ point, dipole correction) then relaxed it for up to 12 steps, towards 0.12 eV/Å. Atoms tagged 0 stayed where the potentials put them, and those tagged 2 moved as one body. The undoped stacks' and crystalline oxides' values were calculated beforehand in our DFT code, with the same PAW files. A threshold shift is the vacuum step of a blank, which is the same stack with a layer of HfO₂, less this stack's.", "check_against_measurements": {"summary": "This method missed its check against measured shifts twice. At first, against the stack with no layer, only three of La, Al, Y, Mg and Sc had the right sign, where four were asked. The blank was brought in after that, and Ti, Ta, Sr and three lanthanides were tried, the last with Y standing in for them in the melt. Differences between layers were then 0.32 V off (root mean square), where 0.25 was allowed and predicting no change gives 0.44. Against the blank, ten of the 11 shifts were too negative, and two of the three measured as positive weren't reproduced. The most negative shift was about twice the largest reported for it, and for the four new elements with negative measured shifts, differences were no better than predicting none. So the check supports a large change's direction, and not its size. Most measured doses are unknown, and two values are inferred from abstracts. The other elements, and the gap, thickness and energy, are unchecked.", "properties": {"threshold shift": {"bar": "missed, with differences between layers 0.32 V off, where 0.25 was allowed and predicting no change gives 0.44, and two of three measured positive shifts not reproduced", "least_change_taken_as_resolved": "0.75 V"}}}, "limits": "There is no silicon channel, gate metal or fixed charge, and the layer was put at the interface by hand. The potentials have no explicit long-range electrostatics. PET-MAD's energies favour large dipoles more than r²SCAN's do, so it probably exaggerates differences between layers. The slab's free faces can set its gap. The melt's height is fixed by an assumed volume for each oxide, which the added thickness mostly repeats.", "zero_of_the_shifts": "The blank only adds HfO₂ to HfO₂, which should shift nothing, yet its vacuum step lies 0.26 ± 0.05 V from that of the stack with no layer, for an unknown cause. So the zero of these shifts is unsure by about that much, and those from the blank were mostly more negative than the measured ones.", "cells": 128, "threshold_shift_V": {"mean": -0.923, "standard_error": 0.083}, "added_thickness_angstrom": {"mean": 2.516, "standard_error": 0.025}, "slab_gap_r2SCAN_plus_HSE06_opening_eV": {"mean": 4.727, "standard_error": 0.049}, "energy_per_cation_from_crystalline_oxide_eV": {"mean": -0.871, "standard_error": 0.03}, "single_cells_shifts_V": [-0.46, -1.0, -2.39, -0.76, -2.01, -1.18, 0.42, -1.44, -0.9, -0.75, -1.65, -1.49, -1.95, -0.77, -1.0, -0.99, -2.24, -1.27, 1.0, 0.95, -1.69, -1.24, -1.69, -0.89, -1.63, 0.97, -1.29, -0.3, -0.47, -0.82, -0.47, -0.95, -1.96, -0.97, 0.86, -3.34, 0.08, -1.1, -1.1, -0.88, 1.02, -0.87, -0.86, -0.89, -1.72, -0.22, -0.85, 1.37, -2.11, 0.32, 0.0, -1.37, -1.6, -1.01, -1.45, -0.42, -1.64, -1.9, -1.62, -0.54, -1.0, -1.52, -1.13, -1.32, -0.76, -0.54, -0.16, -0.9, -1.28, -2.91, -1.17, -0.08, 0.94, -1.14, -0.03, -2.26, 0.06, -0.8, -2.34, -1.32, -1.04, -0.81, -2.36, -1.4, 0.84, -1.59, -1.53, 0.01, -0.51, -0.82, -0.23, -1.09, -0.03, -1.36, -0.12, -2.28, -1.14, -0.5, -0.64, -1.83, -0.83, -1.18, -0.71, -0.3, -0.75, -3.64, -2.38, -0.35, 0.59, -1.27, -0.22, -1.51, -1.64, -2.71, 0.31, -1.28, -2.78, -0.88, 1.09, -1.04, -0.58, -2.18, -0.28, 0.2, 0.41, -0.39, 0.06, -0.73], "report": "Means over 128 cells, each ± its standard error. Learned potentials melted, quenched and relaxed them, and r²SCAN relaxed their middles further.\nThreshold shift from the blank: −0.92 ± 0.08 V. Single cells scatter by 0.94 V, with quartiles of −1.50, −0.93 and −0.38 V.\nThat is a dipole of −0.34 ± 0.03 D for each added cation, counted positive where the hafnia's side is positive.\nFrom the stack with no layer, the shift would be −0.66 ± 0.09 V. The check against measurements didn't settle which zero is better.\nFormal ionic charges on the same atoms, with no electronic screening, would give −1.20 ± 0.28 V from the blank.\nIn 4 of the cells, HSE06 at fixed atoms moves the shift by −0.01 ± 0.02 V. That isn't included.\nNo measured shift was compared for Ge.\nMeasured with Sr alone, in other stacks: the most negative of five caps of unknown dose (Kirsch et al., Applied Physics Letters, 2008), whose shifts were 0.25 to 0.6 V in size (Sivasubramani et al., VLSI Symposium 2007).\nGe: effective coordination number 4.1, with Ge–O bonds of 1.77 Å. Of its oxygens, 31% also bind Si and 53% Hf. Its depths have a standard deviation of 1.7 Å.\nSr: effective coordination number 5.2, with Sr–O bonds of 2.53 Å. Of its oxygens, 50% also bind Si and 53% Hf. Its depths have a standard deviation of 2.0 Å.\nAgainst the stack with no layer, Si–O–Si bridges change by −1.1 ± 0.2 a cell, and oxygens on just one Si by +2.6 ± 0.4. Against the blank, whose HfO₂ itself opens about two bridges, they change by +0.9 ± 0.2 and −1.5 ± 0.4.\nThickness added to the stack with no layer: +2.52 ± 0.03 Å. The melt was held 2.56 Å taller, by an assumed 35.2 Å³ for each added cation with its oxygen, so this thickness mostly repeats an input.\nGap of the whole slab: 4.73 ± 0.05 eV, against 5.09 in the blank. It is r²SCAN's mean of 3.67 eV, plus the 1.06 eV that HSE06 adds in 4 of the cells.\nIn r²SCAN the highest filled state lies 95% on O, with 31% in the two unmelted outer layers. In r²SCAN the lowest empty state lies 56% on O, 23% on Hf, 10% on Si, 6% on Sr, 5% on Ge, with 41% in the two unmelted outer layers. A state's shares are as our DFT code divides it among the atoms, and another division would give other shares.\nEnergy to take in a cation from GeO₂ (space group 136, relaxed in r²SCAN in VASP) and SrO (space group 225, relaxed in r²SCAN in VASP): −0.87 ± 0.03 eV. It includes what the fast quench leaves in the glass.\nr²SCAN's root mean square force on the melted atoms was 0.25 eV/Å before it relaxed them. The largest force left in a cell has a median of 0.09 eV/Å, and is at most 3.28.", "run_times": ["melt and quench of 2 cells with the learned potential PET-MAD, 64 runs (162 atoms): 2,434 to 6,188 s each on 4 vCPUs (AMD EPYC, Intel Xeon).", "r²SCAN relaxation in our DFT code, 128 runs (162 atoms): 106 to 1,242 s each on 16 vCPUs (AMD EPYC, Intel Xeon).", "HSE06 single point in our DFT code, 4 runs (162 atoms): 413 to 866 s each on 16 vCPUs (AMD EPYC, Intel Xeon)."]}